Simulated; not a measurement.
{"formula": "Ca2Au7Ga", "space_group": "P-4m2", "property": "band gap", "method": {"name": "HSE06, without phonons or spin–orbit coupling", "program": "dft", "known_error": "In our tests HSE06 closed several narrow gaps, of up to 0.3 eV, and an optical one of 0.75 eV. A zero can also be false where the real crystal has a lower symmetry."}, "structure": {"cell": {"a": 3.972, "c": 13.284}, "sites": [["Ca", "2g", 0, 0.5, 0.2485], ["Au", "1a", 0, 0, 0], ["Au", "1b", 0.5, 0.5, 0], ["Au", "1c", 0.5, 0.5, 0.5], ["Au", "2g", 0, 0.5, 0.6457], ["Au", "2g", 0, 0.5, 0.8478], ["Ga", "1d", 0, 0, 0.5]], "relaxed_in": "r²SCAN", "starting_structure": "a calculated one from the Alexandria database"}, "values": {"band_gap_eV": 0.0, "band_gap_with_spin_orbit_eV": null}, "ground_state": {"method": "r²SCAN", "program": "dft", "energy_above_hull_meV_per_atom": 75, "band_gap_eV": 0.0, "band_gap_with_spin_orbit_eV": 0.0, "magnetic_order": "none"}, "notes_on_the_results": {"notes": ["HSE06 with spin–orbit coupling wasn't run, since so plain a metal would have no gap with it either."]}, "run_times": {"this_property": ["HSE06 single point with band energies (10 atoms, 98 k-points, bands at 9 k-points): 31 s on 16 vCPUs (AMD EPYC)."]}}